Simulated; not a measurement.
{"formula": "UNp2O6", "space_group": "Immm", "property": "magnetic ground state among collinear orders", "method": {"name": "r²SCAN+U (U = 1 eV on uranium and 1 eV on Np)", "program": "dft", "known_error": "Our tests don't give its error for the magnetic order of a compound of Np or Pu, and it can choose the wrong order, or give one to a crystal that really has none."}, "notes": ["The moments are spins alone, and a site's is that within a sphere whose radius is about 0.4 of its atom's shortest bond.", "The values with spin–orbit coupling rest on a further run, with no atom moved and the spins started along c. All the others leave it out. A small change in an actinide's spin doesn't show that the coupling matters little.", "The moments on uranium and neptunium are the spins alone, without the orbital moment, which opposes the spin and is usually as large or larger. The real moments on uranium and neptunium, and their order, may be quite different, or they may vanish.", "In our tests on UO₂, CeO₂ and CeF₃, the gap in r²SCAN+U was about 1 to 3 eV too narrow (against the measured gaps in Chen and Kaltsoyannis, J. Phys. Chem. C 126, 11426, 2022; Lukens et al., Chemical Science, 2023; and Itoh et al., Journal of Luminescence, 2009)."], "caution": "Some of these results are doubtful; see the notes after them.", "values": {"magnetic_order": "ferromagnetic", "kind_of_order_is_decided_in_this_method": true, "net_moment_μB_per_formula_unit": 8.0, "magnetisation_T": 0.77, "site_moments_μB": {"U": 1.68, "Np": 2.7}, "with_spin_orbit": {"sizes_of_spin_moments_μB": {"U": 1.59, "Np": 2.56}, "net_spin_moment_μB_per_formula_unit": 7.63}, "without_it_on_the_same_k_points": {"sizes_of_spin_moments_μB": {"U": 1.68, "Np": 2.7}, "net_spin_moment_μB_per_formula_unit": 8.0}, "list_of_orders": [{"order": "spins opposed in all of the Np–Np pairs at 3.82 Å, none of the Np–U pairs at 3.83 Å and 2/5 of the Np–Np pairs at 3.86 Å", "energy_meV_per_magnetic_atom": -0.7}, {"order": "parallel spins", "energy_meV_per_magnetic_atom": 0}, {"order": "spins opposed in all of the Np–Np pairs at 3.82 Å, none of the Np–U pairs at 3.83 Å and 3/5 of the Np–Np pairs at 3.86 Å", "energy_meV_per_magnetic_atom": 2.4}, {"order": "Np opposed to U (spins opposed in none of the Np–Np pairs at 3.82 Å, all of the Np–U pairs at 3.83 Å and none of the Np–Np pairs at 3.86 Å)", "energy_meV_per_magnetic_atom": 8.1}]}, "structure": {"cell": {"a": 3.86, "b": 5.448, "c": 11.562}, "sites": [["U", "2a", 0, 0, 0], ["Np", "4i", 0, 0, 0.3331], ["O", "4h", 0, 0.2492, 0.5], ["O", "8l", 0, 0.2503, 0.1672]], "relaxed_in": "r²SCAN+U (U = 1 eV on uranium and 1 eV on Np)", "starting_structure": "a calculated one from the Alexandria database"}, "ground_state": {"method": "r²SCAN+U", "program": "dft", "energy_above_hull_meV_per_atom": 3}, "notes_on_the_results": {"notes": ["By their coarse meshes of k-points, the list's energies can be several meV off.", "This is the lowest state found from 19 collinear starts. The list's distances and energies, per U or Np atom, are from rougher runs with fewer k-points, on the structure relaxed from parallel spins. With the two compared states relaxed and with the full k-points, the best other state lies 3.4 meV per U or Np atom higher. The list leaves out further states, from +2.9 up.", "An order of the f orbitals strains the crystal by up to 0.7% and shifts atoms by up to 0.05 Å, which is averaged out in the structure that is given. Before that averaging, U has 8 O (4 at 2.32 and 4 at 2.41 Å); Np has 8 O at 2.33 to 2.39 Å.", "The electrons with a U may settle in several states, and this is the lowest that a search found in this cell. The orbitals with a U have less symmetry than the starting structure, and the atoms were free to follow."]}}